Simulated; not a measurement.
{"title": "PH₃(g) → PH₂* + H*, at the two atoms of one dimer (bare Ge and bare P) on Ge(001)-2×1", "sort": "dissociative adsorption", "process": "epitaxy on Ge from the vapour, or its doping, pretreatment or contamination", "equation": "PH₃(g) → PH₂* + H*", "surface": "Ge(001)-2×1: rows of dimers, eight to a cell. It is clean. The site is the two atoms of one dimer (Ge and P), which are bare. In the equation, * marks a group on the surface.", "molecules": ["phosphine"], "series": [{"series": "dissociative adsorption, as the site's atoms change (reaction: PH₃(g) → PH₂* + H*; crystal: Ge; face: (001)-2×1; cover of the other sites: none; site: the two atoms of one dimer)", "what_changes": "the site's atoms", "here": "at the two atoms of one dimer (bare Ge and bare P)"}, {"series": "dissociative adsorption, as the reaction changes (crystal: Ge; face: (001)-2×1; cover of the other sites: none; at the two atoms of one dimer (bare Ge and bare P))", "what_changes": "the reaction", "here": "PH₃(g) → PH₂* + H*"}], "method": {"slab": "The slab has 7 atomic layers, and was built at the bulk's r²SCAN+rVV10 lattice constants. Its lowest two layers are held, as is the underside's ending of H. The top's reconstruction and cover were chosen, and weren't tested against others. For this record DFT relaxed all but the 64 held atoms of the slab's 144 (Ge₁₁₁PH₃₂), in a periodic cell of 16.00 by 16.00 Å at 90° (2.56 nm²) that is 25 Å high.", "dft": "Plane-wave PAW DFT in our DFT code, with a cutoff of 510 eV (around which the plane waves fade out), the single k-point (0.25, 0.25), Gaussian smearing of 0.02 eV and a dipole correction. Each gas is one molecule in a box, at the same cutoff. Structures were converged on r²SCAN+rVV10's own forces, to 0.03 eV/Å unless a doubt says otherwise, by our optimiser, in which a learned potential only chooses the next point. Each energy is then a single point with a search for lower electronic states, magnetic ones included. The values in HSE06-D3(BJ), rev-vdW-DF2 and RPBE are such single points on r²SCAN+rVV10's structures, and not those methods' own minima or saddles. RPBE has no dispersion term, so can put a state that dispersion binds, as it does a large adsorbed molecule, far too high.", "search": "Paths were searched with the potential PET-MAD (PET-MAD-S 1.6, learned from r²SCAN without spin), with D3(BJ) added. From 2 choices of reacting atoms it relaxed 210 poses with the bonds half made, tried to climb from 32 of them to saddles, and drove the bonds from 20 other starts, and found 46 paths, repeats included. The choices were of these sorts: PH₂ goes to the Ge atom and H to the P atom; PH₂ goes to the P atom and H to the Ge atom. Some of those tries were on this slab with its other bare atoms of group IV capped by H, since the potential can let them catch the fragments. A saddle from there was only a first guess on the bare slab. 3 of the lowest paths were then tried in DFT. The record gives one that runs downhill from the gas if there is one, and otherwise the lowest, preferring those without side reactions. Each saddle has a negative curvature in DFT, and was followed down on both sides. A lower path, or another reaction altogether, may exist. Any barrier between the gas and the path's start wasn't searched for in DFT.", "zero_point_terms": "They are harmonic, from the vibrations of 11 atoms at and around the reacting bonds, with all the others held. Each is for r²SCAN+rVV10's own states, and needn't suit a method whose value is between others.", "warnings": "The optimiser's points go through the program's interface for dynamics, which can warn of a trajectory's energy whenever the search jumps to an unrelated structure. A real change of electronic state at a given structure shows against its single point, and is then listed as a doubt."}, "known_errors": ["This sort of step missed our check against measurements. Against 3 measured activation energies of hydrides' and HCl's sticking on Si(001) and Ge(001), with zero-point terms added and the lowest of our mechanisms for each, r²SCAN+rVV10 was off by 0.33 eV on average (98% of their mean size), and too low in each. On the same structures the error was 0.26 eV (77%) in HSE06-D3(BJ), 0.21 eV (62%) in rev-vdW-DF2, 0.19 eV (57%) in RPBE. An apparent activation energy of sticking is only a rough measure of the saddle's energy from the gas.", "In 94 random steps of this kind, a second search with two to four times the tries found a path more than 0.1 eV lower, or one with no barrier, in 6, where barriers averaged 1.0 eV. Six slower ones hadn't ended, and neither search can find a mechanism that wasn't among its routes.", "On our structures, mostly of non-metals, VASP's single points repeated 133 of r²SCAN+rVV10's barriers to 0.008 eV on average (1% of their mean size), and 159 reaction energies to 0.012 eV (1%). A finer k-mesh moved such values by under 0.01 eV on average (under 1%), and by 0.17 eV at most.", "Energies are electronic ones, extrapolated to no smearing, with no zero-point, thermal or entropy terms and no spin–orbit coupling. They hold for this slab and coverage, and the slab's size wasn't varied for this case."], "doubts": ["Some of these results are doubtful; see the notes after them."], "reacting_bonds": {"site_and_mechanism": "PH₂ goes to the Ge atom and H to the P atom", "bonds_to_form": ["P145–Ge11", "H146–P12"], "bonds_to_break": ["P145–H146"]}, "outcome": "One saddle was found on the path.", "values": [{"quantity": "barrier", "definition": "The energy of the saddle less that of the adsorbed complex. The path itself starts 0.15 eV above the latter, and no barrier between those two was calculated.", "eV": {"r²SCAN+rVV10": 1.02, "HSE06-D3(BJ)": 1.12, "rev-vdW-DF2": 0.93, "RPBE": 0.98}, "agreement": "The slab's 3 methods with dispersion span 0.19 eV, or 19% of r²SCAN+rVV10's value.", "zero_point_term_to_add_eV": {"r²SCAN+rVV10": -0.11}}, {"quantity": "saddle's energy from the gas", "definition": "The energy of the saddle less that of the reactants apart. It's negative where the saddle lies below the gas's level.", "eV": {"r²SCAN+rVV10": -0.07, "HSE06-D3(BJ)": -0.1, "rev-vdW-DF2": 0.06, "RPBE": 0.44}, "agreement": "The slab's 3 methods with dispersion disagree on the sign, and span 0.16 eV. RPBE, without dispersion, has the opposite sign to r²SCAN+rVV10.", "zero_point_term_to_add_eV": {"r²SCAN+rVV10": -0.03}}, {"quantity": "reverse barrier", "definition": "The energy of the saddle less that of the path's end.", "eV": {"r²SCAN+rVV10": 1.24, "HSE06-D3(BJ)": 1.34, "rev-vdW-DF2": 1.16, "RPBE": 1.23}, "agreement": "The slab's 3 methods with dispersion span 0.18 eV, or 15% of r²SCAN+rVV10's value.", "zero_point_term_to_add_eV": {"r²SCAN+rVV10": -0.09}}, {"quantity": "adsorption energy", "definition": "The energy of the adsorbed complex less that of the reactants apart. It's negative where the gas binds, before it reacts. Only places near the reacting sites were searched.", "eV": {"r²SCAN+rVV10": -1.09, "HSE06-D3(BJ)": -1.22, "rev-vdW-DF2": -0.87, "RPBE": -0.53}, "agreement": "The slab's 3 methods with dispersion agree on the sign, and span 0.35 eV, or 32% of r²SCAN+rVV10's value. RPBE, without dispersion, has the same sign as r²SCAN+rVV10.", "zero_point_term_to_add_eV": {"r²SCAN+rVV10": 0.08}}, {"quantity": "reaction energy", "definition": "The energy of the path's end less that of the reactants apart. It's negative where the step releases energy. The product is the minimum in which this path ends, and may not be the lowest.", "eV": {"r²SCAN+rVV10": -1.31, "HSE06-D3(BJ)": -1.44, "rev-vdW-DF2": -1.1, "RPBE": -0.79}, "agreement": "The slab's 3 methods with dispersion agree on the sign, and span 0.34 eV, or 26% of r²SCAN+rVV10's value. RPBE, without dispersion, has the same sign as r²SCAN+rVV10.", "zero_point_term_to_add_eV": {"r²SCAN+rVV10": 0.06}}], "rate_constants": {"about": "log₁₀ of rates in s⁻¹ over one saddle at one site, by harmonic transition-state theory. Each takes its method's energies, and r²SCAN+rVV10's quantum vibrations of the atoms that the zero-point terms cover, with those under 50 cm⁻¹ raised to that. The spread is that of the methods with dispersion. It isn't the whole error, since tunnelling, other paths, anharmonic motion and the other atoms' entropy are left out. None is given where a barrier is too low for the theory, or from a molecule that the method binds by under 3kT. They haven't been checked against measurements, and aren't rates of growth or etching.", "tables": [{"of": "From the gas over the saddle. It's for a free site and an ideal gas at 1 Torr, and holds while adsorbed molecules mostly desorb again. None is given where they would mostly fill the site.", "rates": [{"celsius": 300, "log10_per_second": {"r²SCAN+rVV10": 2.9, "HSE06-D3(BJ)": 3.2, "rev-vdW-DF2": 1.8, "RPBE": -1.6}, "spread_in_decades": 1.4}, {"celsius": 400, "log10_per_second": {"r²SCAN+rVV10": 2.9, "HSE06-D3(BJ)": 3.1, "rev-vdW-DF2": 2.0, "RPBE": -0.9}, "spread_in_decades": 1.1}, {"celsius": 500, "log10_per_second": {"r²SCAN+rVV10": 2.9, "HSE06-D3(BJ)": 3.1, "rev-vdW-DF2": 2.1, "RPBE": -0.5}, "spread_in_decades": 1.0}]}, {"of": "From the adsorbed complex over the saddle. The molecule can desorb instead, so this doesn't rank gases by how readily they react.", "rates": [{"celsius": 300, "log10_per_second": {"r²SCAN+rVV10": 4.5, "HSE06-D3(BJ)": 3.7, "rev-vdW-DF2": 5.4, "RPBE": 4.9}, "spread_in_decades": 1.7}, {"celsius": 400, "log10_per_second": {"r²SCAN+rVV10": 5.8, "HSE06-D3(BJ)": 5.0, "rev-vdW-DF2": 6.5, "RPBE": 6.1}, "spread_in_decades": 1.5}, {"celsius": 500, "log10_per_second": {"r²SCAN+rVV10": 6.7, "HSE06-D3(BJ)": 6.0, "rev-vdW-DF2": 7.3, "RPBE": 7.0}, "spread_in_decades": 1.3}]}, {"of": "Backwards from the path's end over the saddle.", "rates": [{"celsius": 300, "log10_per_second": {"r²SCAN+rVV10": 2.8, "HSE06-D3(BJ)": 1.9, "rev-vdW-DF2": 3.5, "RPBE": 2.8}, "spread_in_decades": 1.6}, {"celsius": 400, "log10_per_second": {"r²SCAN+rVV10": 4.3, "HSE06-D3(BJ)": 3.6, "rev-vdW-DF2": 4.9, "RPBE": 4.4}, "spread_in_decades": 1.3}, {"celsius": 500, "log10_per_second": {"r²SCAN+rVV10": 5.5, "HSE06-D3(BJ)": 4.8, "rev-vdW-DF2": 6.0, "RPBE": 5.5}, "spread_in_decades": 1.2}]}]}, "notes": ["HSE06-D3(BJ)'s values are less sure, since the program warned of the surface before the step and the saddle (gap may close)."], "states": {"about": "All of these are r²SCAN+rVV10's, unless a key names another method. An atom's number is its place in the cell, and a bonded neighbour is any atom within about 1.3 times the sum of the covalent radii, which at a saddle can be a mere contact. Energies count from the surface before the step, with any arriving gas far away. An imaginary wavenumber is from DFT's curvature along a direction that the optimiser's model gave, so its size is a lower limit. Stiff vibrations are the harmonic ones above 1300 cm⁻¹, of the atoms around the reacting bonds alone. Bader's charges are left out where their basins were doubtful, and on a slab with covalent bonds between like atoms, where their signs can mislead. Löwdin's are on another scale, and are too positive by the electrons that their orbitals miss, as their mean shows. Atoms' moments are Hirshfeld's. A slab's gap and edges are those of the whole thin slab at its k-points, surface states and underside included, so they aren't the material's own. Those points omit Γ, so they can overstate even the slab's gap, and serve only to compare states. Where a molecule has no bound empty level, its LUMO is a state of its box. The dipole is the whole cell's, and is positive where its positive end is on top.", "in_order": [{"state": "the surface before the step", "is": "a minimum", "bonded_neighbours_Å": {"Ge11": "P12 2.35, Ge23 2.44, Ge27 2.44", "P12": "Ge11 2.35, Ge28 2.39, Ge24 2.39"}, "loewdin_charges_e": {"Ge11": 0.17, "P12": -0.09, "mean of all atoms": 0.03}, "moments_muB": {"cell": 1.0, "Ge11": 0.24, "Ge8": 0.16, "Ge16": 0.16}, "gap_eV": {"r²SCAN+rVV10": 0.25, "HSE06-D3(BJ)": 0.4}, "band_edges_from_the_vacuum_eV": {"r²SCAN+rVV10": {"highest_filled": -4.67, "lowest_empty": -4.42}, "HSE06-D3(BJ)": {"highest_filled": -4.57, "lowest_empty": -4.17}}, "dipole_e_Å": -0.16}, {"state": "the arriving gas", "is": "a molecule of PH₃", "lengths_Å": {"P145–H146": 1.42}, "stiff_vibrations_per_cm": [2395, 2403, 2405], "bonded_neighbours_Å": {"P145": "H146 1.42, H147 1.42, H148 1.42", "H146": "P145 1.42"}, "loewdin_charges_e": {"P145": 0.06, "H146": 0.04, "mean of all atoms": 0.05}, "homo_lumo_gap_eV": {"r²SCAN+rVV10": 6.77, "HSE06-D3(BJ)": 6.92}}, {"state": "the adsorbed complex", "is": "a minimum off the path, the lowest that was found with the gas whole, which may lie at another site", "energy_eV": -1.09, "lengths_Å": {"P145–H146": 1.41, "P145–Ge16": 2.39, "P145–Ge28": 3.79}, "stiff_vibrations_per_cm": [2388, 2447, 2460], "bonded_neighbours_Å": {"Ge16": "P145 2.39, Ge28 2.49, Ge32 2.50, Ge15 2.58", "Ge28": "P12 2.38, Ge43 2.43, Ge44 2.48, Ge16 2.49", "P145": "H147 1.41, H146 1.41, H148 1.41, Ge16 2.39", "H146": "P145 1.41"}, "loewdin_charges_e": {"Ge16": 0.03, "Ge28": 0.06, "P145": 0.45, "H146": 0.08, "mean of all atoms": 0.03}, "moments_muB": {"cell": 1.0, "Ge11": 0.52}, "gap_eV": {"r²SCAN+rVV10": 0.43, "HSE06-D3(BJ)": 0.75}, "dipole_e_Å": 0.33, "other_bonds_since_the_reactants": "Ge16–P145 formed"}, {"state": "the path's start", "is": "a minimum", "energy_eV": -0.95, "lengths_Å": {"P145–Ge11": 2.41, "H146–P12": 3.81, "P145–H146": 1.41}}, {"state": "the saddle", "is": "a saddle", "energy_eV": -0.07, "lengths_Å": {"P145–Ge11": 2.37, "H146–P12": 1.83, "P145–H146": 1.64}, "angles_deg": {"H146–P145–Ge11": 81, "P145–H146–P12": 123}, "imaginary_wavenumber_per_cm": 970, "stiff_vibrations_per_cm": [1314, 2370, 2435], "bonded_neighbours_Å": {"Ge11": "P145 2.37, P12 2.45, Ge27 2.47, Ge23 2.47", "P12": "H146 1.83, Ge28 2.38, Ge24 2.39, Ge11 2.45", "P145": "H148 1.41, H147 1.42, H146 1.64, Ge11 2.37", "H146": "P145 1.64, P12 1.83"}, "loewdin_charges_e": {"Ge11": 0.11, "P12": -0.06, "P145": 0.23, "H146": 0.08, "mean of all atoms": 0.03}, "moments_muB": {"cell": 1.0, "Ge16": 0.27, "Ge8": 0.26}, "gap_eV": {"r²SCAN+rVV10": 0.2, "HSE06-D3(BJ)": 0.33}, "dipole_e_Å": 0.21}, {"state": "the path's end", "is": "a minimum", "energy_eV": -1.31, "lengths_Å": {"P145–Ge11": 2.35, "H146–P12": 1.42, "P145–H146": 3.31}, "stiff_vibrations_per_cm": [2351, 2368, 2388], "bonded_neighbours_Å": {"Ge11": "P145 2.35, P12 2.46, Ge23 2.47, Ge27 2.48", "P12": "H146 1.42, Ge24 2.38, Ge28 2.41, Ge11 2.46", "P145": "H147 1.42, H148 1.42, Ge11 2.35", "H146": "P12 1.42"}, "loewdin_charges_e": {"Ge11": 0.15, "P12": 0.15, "P145": 0.0, "H146": 0.06, "mean of all atoms": 0.03}, "moments_muB": {"cell": 1.0, "Ge16": 0.55}, "gap_eV": {"r²SCAN+rVV10": 0.47, "HSE06-D3(BJ)": 0.79}, "dipole_e_Å": -0.09}]}, "structures": {"about": "Positions in Å of the reacting groups and the atoms that hold them, with the vacuum along +z. The slab is periodic in its plane, so two bonded atoms may be printed a cell apart. The minima and saddles are r²SCAN+rVV10's.", "the path's start": "Ge11 8.92 8.01 14.94; P12 11.29 8.01 15.34; Ge23 8.14 5.82 14.06; Ge24 11.86 6.12 14.02; Ge27 8.15 10.21 14.08; Ge28 11.85 9.96 14.05; P145 8.37 8.03 17.28; H146 8.85 6.97 18.08; H147 7.00 8.01 17.59; H148 8.81 9.15 18.01", "the saddle": "Ge11 8.79 8.00 15.04; P12 11.24 8.00 15.19; Ge23 8.13 5.82 14.10; Ge24 11.88 6.03 14.01; Ge27 8.13 10.18 14.10; Ge28 11.89 9.98 14.02; P145 9.12 7.98 17.39; H146 10.68 7.81 16.92; H147 8.20 7.31 18.23; H148 9.00 9.31 17.83", "the path's end": "Ge11 8.73 8.01 15.21; P12 11.18 8.01 15.03; Ge23 8.14 5.88 14.10; Ge24 11.88 5.99 13.98; Ge27 8.14 10.16 14.12; Ge28 11.87 10.08 14.01; P145 8.55 7.85 17.54; H146 11.65 7.98 16.37; H147 7.13 7.87 17.48; H148 8.63 9.26 17.73"}, "notes_on_the_results": {"doubts": ["In the adsorbed complex the molecule is bonded to Ge16, outside the named site. So a value that counts from or to that complex isn't this site's own."]}, "run_times": ["relaxations with the learned potential PET-MAD and D3(BJ) (144 atoms): 40 s on 8 vCPUs (AMD EPYC).", "a run of our DFT code that needed more memory, 10 runs (144 to 148 atoms): 336 to 1,071 s each on 16 vCPUs (AMD EPYC, Intel Xeon).", "r²SCAN+rVV10 relaxation in our DFT code, with the learned potential PET-MAD choosing the steps, 5 runs (144 to 148 atoms): 267 to 3,826 s each on 32 vCPUs (AMD EPYC, Intel Xeon).", "r²SCAN+rVV10 single point in our DFT code, with a search for lower electronic states, 9 runs (144 to 148 atoms): 416 to 1,773 s each on 16 vCPUs (AMD EPYC, Intel Xeon).", "r²SCAN+rVV10 relaxation in our DFT code, with the learned potential PET-MAD choosing the steps (144 atoms): 626 s on 16 vCPUs (AMD EPYC).", "search for the step's paths with the learned potential PET-MAD and D3(BJ), 2 runs (148 to 162 atoms): 2,194 to 2,443 s each on 16 vCPUs (AMD EPYC, Intel Xeon).", "r²SCAN+rVV10 relaxation of a molecule in our DFT code, with the learned potential PET-MAD choosing the steps, 2 runs (4 atoms): 12 to 22 s each on 8 vCPUs (AMD EPYC).", "r²SCAN+rVV10 single point of a molecule in our DFT code, with a search for lower electronic states (4 atoms): 16 s on 8 vCPUs (AMD EPYC).", "r²SCAN+rVV10 search for saddles and their ends in our DFT code, with the learned potential PET-MAD choosing the steps (148 atoms): 3,380 s on 32 vCPUs (AMD EPYC).", "rev-vdW-DF2 single point of a molecule in our DFT code, with a search for lower electronic states (4 atoms): 9 s on 8 vCPUs (AMD EPYC).", "RPBE single point of a molecule in our DFT code, with a search for lower electronic states (4 atoms): 6 s on 8 vCPUs (AMD EPYC).", "HSE06-D3(BJ) single point of a molecule in our DFT code, with a search for lower electronic states (4 atoms): 10 s on 8 vCPUs (AMD EPYC).", "rev-vdW-DF2 single point in our DFT code, with a search for lower electronic states (144 atoms): 934 s on 16 vCPUs (Intel Xeon).", "RPBE single point in our DFT code, with a search for lower electronic states (144 atoms): 420 s on 16 vCPUs (AMD EPYC).", "HSE06-D3(BJ) single point in our DFT code, with a search for lower electronic states (144 atoms): 40 s on one H100.", "rev-vdW-DF2 single points on 3 structures in our DFT code, with a search for lower electronic states (148 atoms): 759 s on 16 vCPUs (AMD EPYC).", "RPBE single points on 3 structures in our DFT code, with a search for lower electronic states (148 atoms): 2,690 s on 16 vCPUs (Intel Xeon).", "HSE06-D3(BJ) single points on 3 structures in our DFT code, with a search for lower electronic states (148 atoms): 146 s on one H100.", "r²SCAN+rVV10 force constants by finite differences in our DFT code, 4 runs (144 to 148 atoms): 1,432 to 3,100 s each on 32 vCPUs (AMD EPYC, Intel Xeon).", "r²SCAN+rVV10 force constants by finite differences in our DFT code (4 atoms): 36 s on 8 vCPUs (AMD EPYC)."]}